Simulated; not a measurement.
{"formula": "CaF2", "space_group": "Fm-3m", "property": "a dopant's or impurity's charge states, levels and formation energy", "of": {"defect": "As on Ca's site"}, "series": ["Guests on Ca's site in CaF2 (Fm-3m)", "As on Ca's site in different crystals"], "results": {"r²SCAN": {"method": {"name": "r²SCAN supercell at one k-point, searched from several starting structures in PBEsol, with more supplied afterwards, corrected for its size, and set against HSE06's band edges, with the energies of the states that are stable or nearly so from a larger supercell of 117 atoms", "program": "VASP 6.6.1 for the supercells and the alignment of the band edges, and our DFT code for the host's permittivities, gap in HSE06 and competing phases, with our own scripts for the search, the relaxations and the size correction", "known_error": "As it's run here, against 16 measured levels of s and p elements on a site (12 in Si or Ge), this method was 0.09 eV off on average, or 7% of the gap (34% at worst), where guessing mid-gap is 31% off. That passed our mark. It gave no value for 2 more. The tests of the method as it's run here weren't blind: the calculation, and our rules for which values count, were refined after results on those cases had been seen, though nothing was fitted to them. Formation energies were checked only for 8 interstitial 3d metals in Si, and were 0.43 eV (16%) from measured ones on average, and mostly too low.", "formation_energies": "They are VASP's, all raised by 0.05 eV, which is our DFT code's difference from it on single points at a charge of +1, each with its own elements. That is because VASP's PAW files here are lighter. At a charge of +3 the shifted energy still lies about 0.46 eV above our DFT code's."}, "values": {"host_band_gap_in_HSE06_eV": 9.44, "stable_charges": [3, 1, 0, -1, -2, -3, -4, -5], "transition_levels": [{"charges": "+3/+1", "above_valence_band_eV": 2.06, "below_conduction_band_eV": 7.38}, {"charges": "+1/0", "above_valence_band_eV": 5.81, "below_conduction_band_eV": 3.63}, {"charges": "0/-1", "above_valence_band_eV": 6.3, "below_conduction_band_eV": 3.14}, {"charges": "-1/-2", "above_valence_band_eV": 7.2, "below_conduction_band_eV": 2.24}, {"charges": "-2/-3", "above_valence_band_eV": 7.39, "below_conduction_band_eV": 2.06}, {"charges": "-3/-4", "above_valence_band_eV": 7.95, "below_conduction_band_eV": 1.5}, {"charges": "-4/-5", "above_valence_band_eV": 8.89, "below_conduction_band_eV": 0.56}], "formation_energy_with_fermi_level_at_valence_band_top_eV": {"+3": -7.01, "+2": -4.29, "+1": -2.89, "0": 2.92, "-1": 9.22, "-2": 16.43, "-3": 23.82, "-4": 31.77, "-5": 40.65}, "formation_energy_with_fermi_level_in_mid_gap_eV": 1.83, "growth_for_these_energies": {"favours_the_defect": "most", "chemical_potentials_from_elements_at_0_K_eV": {"As": 0.0, "Ca": -6.66}, "in_equilibrium_with": ["elemental As", "solid AsF₃ from the Materials Project"]}, "unpaired_electrons": {"+3": 0, "+1": 0, "0": 1, "-1": 0, "-2": 1, "-3": 0, "-4": 1, "-5": 0}, "capture_of_a_carrier": {"charge_before": 0, "captures": "hole", "zero_phonon_line_eV": 5.81, "relaxation_energy_eV": 2.37, "mean_phonon_energy_meV": 35, "huang_rhys_factor": 67.3, "classical_barrier_to_nonradiative_capture_eV": 1.24, "emission_peak_if_radiative_eV": 3.44, "emission_width_at_300_K_eV": 0.88}}, "bader_charges": {"method": "Bader's partition of r²SCAN's density in our DFT code, on VASP's structures and spins, in units of e. They are usually much smaller than formal charges.", "by_the_cell's_charge": {"+3": {"guest": 3.28, "atom_that_it_replaces": 1.69, "nearest_neighbours": [{"element": "F", "count": 6, "mean_charge": -0.7, "in_the_perfect_crystal": -0.85}]}, "+1": {"guest": 2.04, "atom_that_it_replaces": 1.69, "nearest_neighbours": [{"element": "F", "count": 8, "mean_charge": -0.79, "in_the_perfect_crystal": -0.85}]}, "0": {"guest": 1.43, "atom_that_it_replaces": 1.69, "nearest_neighbours": [{"element": "F", "count": 4, "mean_charge": -0.8, "in_the_perfect_crystal": -0.85}]}, "−1": {"guest": 0.73, "atom_that_it_replaces": 1.69, "nearest_neighbours": [{"element": "F", "count": 4, "mean_charge": -0.81, "in_the_perfect_crystal": -0.85}]}, "−2": {"guest": 0.03, "atom_that_it_replaces": 1.69, "nearest_neighbours": [{"element": "F", "count": 2, "mean_charge": -0.81, "in_the_perfect_crystal": -0.85}]}, "−3": {"guest": -0.65, "atom_that_it_replaces": 1.69, "nearest_neighbours": [{"element": "F", "count": 2, "mean_charge": -0.82, "in_the_perfect_crystal": -0.85}]}, "−4": {"guest": -1.31, "atom_that_it_replaces": 1.69, "nearest_neighbours": [{"element": "Ca", "count": 5, "mean_charge": 1.63, "in_the_perfect_crystal": 1.69}, {"element": "F", "count": 6, "mean_charge": -0.86, "in_the_perfect_crystal": -0.85}]}, "−5": {"guest": -2.0, "atom_that_it_replaces": 1.69, "nearest_neighbours": [{"element": "Ca", "count": 4, "mean_charge": 1.6, "in_the_perfect_crystal": 1.69}, {"element": "F", "count": 6, "mean_charge": -0.86, "in_the_perfect_crystal": -0.85}]}}}, "second_code": {"method": "Our DFT code repeated the stable states in r²SCAN as single points on VASP's structures and spins, with its own PAW files and its own energies of the elements. It then searched each for a lower electronic state, with the spin free and the atoms held. The structures, the band edges, any change in a larger supercell and any hydrogen-like estimate are taken from the first calculation, so those aren't checked.", "levels_above_valence_band": {"(+3/+1)": {"VASP_eV": 2.06, "dft_eV": 2.29, "difference_as_percent_of_the_gap": 2.4}, "(+1/0)": {"VASP_eV": 5.81, "dft_eV": 5.75, "difference_as_percent_of_the_gap": -0.6}, "(0/−1)": {"VASP_eV": 6.3, "dft_eV": 6.25, "difference_as_percent_of_the_gap": -0.5}, "(−1/−2)": {"VASP_eV": 7.2, "dft_eV": 7.15, "difference_as_percent_of_the_gap": -0.5}, "(−2/−3)": {"VASP_eV": 7.39, "dft_eV": 7.35, "difference_as_percent_of_the_gap": -0.4}, "(−3/−4)": {"VASP_eV": 7.95, "dft_eV": 7.89, "difference_as_percent_of_the_gap": -0.6}, "(−4/−5)": {"VASP_eV": 8.89, "dft_eV": 8.85, "difference_as_percent_of_the_gap": -0.5}}, "formation_energy_from_the_elements_in_mid_gap": {"VASP_eV": 8.44, "dft_eV": 8.49, "difference_as_percent": 0.6}, "search_by_charge": {"+3": "It found no state more than 0.05 eV lower.", "+1": "It found no state more than 0.05 eV lower.", "0": "It found no state more than 0.05 eV lower.", "−1": "It found no state more than 0.05 eV lower.", "−2": "It found no state more than 0.05 eV lower.", "−3": "It found no state more than 0.05 eV lower.", "−4": "It found no state more than 0.05 eV lower.", "−5": "It found no state more than 0.05 eV lower."}}, "g0w0": {"method": "Our DFT code ran G₀W₀ from r²SCAN, without spin–orbit coupling, on the host's own cell, with a k-mesh of 4×4×4, and on the defect's closed shells, with the supercell's 60 sites and one k-point. A closed shell's quasiparticle gives the level with the atoms held, and our own code corrects that for the cell's size, taking its charge as a point. VASP's energy of the relaxation that follows is added where an electron leaves, and subtracted where one arrives. A level that takes several electrons at once is the mean of its steps. These levels weren't converged in the cell's size or checked against measurements, and a d or f level can depend strongly on the functional from which G₀W₀ starts.", "host's_gap_eV": 11.57, "levels": {"(+3/+1)": {"r²SCAN's_level_as_percent_of_HSE06's_gap": 22, "G₀W₀'s_level_above_its_valence_band_eV": 3.26, "as_percent_of_its_gap": 28, "steps": [{"from_charge": 3, "to_charge": 2, "G₀W₀'s_level_with_the_atoms_held_eV": 7.25, "r²SCAN's_relaxation_energy_eV": 2.8, "change_in_a_larger_supercell_eV": -0.22}, {"from_charge": 1, "to_charge": 2, "G₀W₀'s_level_with_the_atoms_held_eV": 0.94, "r²SCAN's_relaxation_energy_eV": 1.6, "change_in_a_larger_supercell_eV": -0.24}]}, "(+1/0)": {"r²SCAN's_level_as_percent_of_HSE06's_gap": 62, "G₀W₀'s_level_above_its_valence_band_eV": 7.2, "as_percent_of_its_gap": 62, "steps": [{"from_charge": 1, "to_charge": 0, "G₀W₀'s_level_with_the_atoms_held_eV": 9.91, "r²SCAN's_relaxation_energy_eV": 2.68, "change_in_a_larger_supercell_eV": -0.03}]}, "(0/−1)": {"r²SCAN's_level_as_percent_of_HSE06's_gap": 67, "G₀W₀'s_level_above_its_valence_band_eV": 7.76, "as_percent_of_its_gap": 67, "steps": [{"from_charge": -1, "to_charge": 0, "G₀W₀'s_level_with_the_atoms_held_eV": 6.12, "r²SCAN's_relaxation_energy_eV": 1.66, "change_in_a_larger_supercell_eV": -0.02}]}, "(−1/−2)": {"r²SCAN's_level_as_percent_of_HSE06's_gap": 76, "G₀W₀'s_level_above_its_valence_band_eV": 8.88, "as_percent_of_its_gap": 77, "steps": [{"from_charge": -1, "to_charge": -2, "G₀W₀'s_level_with_the_atoms_held_eV": 11.92, "r²SCAN's_relaxation_energy_eV": 3.05, "change_in_a_larger_supercell_eV": 0.01}]}, "(−2/−3)": {"r²SCAN's_level_as_percent_of_HSE06's_gap": 78, "G₀W₀'s_level_above_its_valence_band_eV": 9.01, "as_percent_of_its_gap": 78, "steps": [{"from_charge": -3, "to_charge": -2, "G₀W₀'s_level_with_the_atoms_held_eV": 7.59, "r²SCAN's_relaxation_energy_eV": 1.23, "change_in_a_larger_supercell_eV": 0.18}]}, "(−3/−4)": {"r²SCAN's_level_as_percent_of_HSE06's_gap": 84, "G₀W₀'s_level_above_its_valence_band_eV": 9.57, "as_percent_of_its_gap": 83, "steps": [{"from_charge": -3, "to_charge": -4, "G₀W₀'s_level_with_the_atoms_held_eV": 12.42, "r²SCAN's_relaxation_energy_eV": 2.72, "change_in_a_larger_supercell_eV": -0.13}]}, "(−4/−5)": {"r²SCAN's_level_as_percent_of_HSE06's_gap": 94, "G₀W₀'s_level_above_its_valence_band_eV": 10.66, "as_percent_of_its_gap": 92, "steps": [{"from_charge": -5, "to_charge": -4, "G₀W₀'s_level_with_the_atoms_held_eV": 9.39, "r²SCAN's_relaxation_energy_eV": 0.99, "change_in_a_larger_supercell_eV": 0.28}]}}}}, "HSE06": {"method": {"name": "HSE06 supercell at one k-point, with the atoms relaxed from where r²SCAN left them after a search in PBEsol, and also from where the other hybrid did, and from the structures that were supplied afterwards, and corrected for its size, with r²SCAN's changes of energy in a larger supercell of 117 atoms", "program": "Our DFT code, after the semilocal runs in VASP 6.6.1, with our own scripts for the search, the relaxations and the size correction", "known_error": "As it's run here, against 18 measured levels of s and p elements on a site (13 in Si or Ge), this method was 0.08 eV off on average, or 9% of the gap (36% at worst), and mostly too high, where guessing mid-gap is 32% off. That passed our mark. The tests of the method as it's run here weren't blind: the calculation, and our rules for which values count, were refined after results on those cases had been seen, though nothing was fitted to them."}, "values": {"host_band_gap_eV": 9.44, "stable_charges": [3, 1, 0, -1, -2, -3, -4, -5], "transition_levels": [{"charges": "+3/+1", "above_valence_band_eV": 2.49, "below_conduction_band_eV": 6.95}, {"charges": "+1/0", "above_valence_band_eV": 5.92, "below_conduction_band_eV": 3.52}, {"charges": "0/-1", "above_valence_band_eV": 6.31, "below_conduction_band_eV": 3.14}, {"charges": "-1/-2", "above_valence_band_eV": 7.32, "below_conduction_band_eV": 2.13}, {"charges": "-2/-3", "above_valence_band_eV": 7.56, "below_conduction_band_eV": 1.89}, {"charges": "-3/-4", "above_valence_band_eV": 7.99, "below_conduction_band_eV": 1.45}, {"charges": "-4/-5", "above_valence_band_eV": 8.96, "below_conduction_band_eV": 0.48}], "capture_of_a_carrier": {"charge_before": 0, "captures": "hole", "zero_phonon_line_eV": 5.92, "relaxation_energy_eV": 2.59, "mean_phonon_energy_meV": 36, "huang_rhys_factor": 72.6, "classical_barrier_to_nonradiative_capture_eV": 1.08, "emission_peak_if_radiative_eV": 3.34, "emission_width_at_300_K_eV": 0.92}}}, "DD-RSH-CAM": {"method": {"name": "DD-RSH-CAM supercell at one k-point, with the atoms relaxed from where r²SCAN left them after a search in PBEsol, and also from where the other hybrid did, and from the structures that were supplied afterwards, and corrected for its size, with r²SCAN's changes of energy in a larger supercell of 117 atoms", "program": "Our DFT code, after the semilocal runs in VASP 6.6.1, with our own scripts for the search, the relaxations and the size correction", "known_error": "As it's run here, against 16 measured levels of s and p elements on a site (13 in Si or Ge), this method was 0.10 eV off on average, or 10% of the gap (42% at worst), and mostly too high, where guessing mid-gap is 31% off. That passed our mark. It gave no value for 2 more. The tests of the method as it's run here weren't blind: the calculation, and our rules for which values count, were refined after results on those cases had been seen, though nothing was fitted to them."}, "values": {"host_band_gap_eV": 13.34, "stable_charges": [3, 1, 0, -1, -2, -3, -4, -5], "transition_levels": [{"charges": "+3/+1", "above_valence_band_eV": 5.82, "below_conduction_band_eV": 7.52}, {"charges": "+1/0", "above_valence_band_eV": 8.78, "below_conduction_band_eV": 4.56}, {"charges": "0/-1", "above_valence_band_eV": 8.88, "below_conduction_band_eV": 4.47}, {"charges": "-1/-2", "above_valence_band_eV": 9.94, "below_conduction_band_eV": 3.4}, {"charges": "-2/-3", "above_valence_band_eV": 10.34, "below_conduction_band_eV": 3.01}, {"charges": "-3/-4", "above_valence_band_eV": 10.74, "below_conduction_band_eV": 2.6}, {"charges": "-4/-5", "above_valence_band_eV": 11.76, "below_conduction_band_eV": 1.59}], "capture_of_a_carrier": {"charge_before": 0, "captures": "hole", "zero_phonon_line_eV": 8.78, "relaxation_energy_eV": 3.23, "mean_phonon_energy_meV": 33, "huang_rhys_factor": 97.1, "classical_barrier_to_nonradiative_capture_eV": 2.38, "emission_peak_if_radiative_eV": 5.55, "emission_width_at_300_K_eV": 1.03}}}}, "agreement": "The functionals r²SCAN, HSE06 and DD-RSH-CAM agree that this defect can turn positive (a donor level) or negative (an acceptor level), and that it is stable at a charge of +3, +1, 0, −1, −2, −3, −4 and −5. A level counts here however deep it is, and needn't dope the crystal. Of the levels that can be compared, (+3/+1) differs most: r²SCAN, HSE06 and DD-RSH-CAM put it 22%, 26% and 44% of the way up their gaps, and differ by 22% of the gap. These results aren't independent: they share the structures that were supplied, the hybrids otherwise start from r²SCAN's structures and spins, or from each other's, and try no other charge, and r²SCAN takes HSE06's band edges.", "formation_energy_from_the_elements_in_mid_gap": {"about": "The guest comes from its element at 0 K, and any atom that it replaces returns to its own, so no compound limits their chemical potentials. The Fermi level is in the middle of HSE06's gap, and each method has its own lowest charge there. The elements have r²SCAN's structures and magnetic orders in each method, but for weak moments and moves worth under 0.05 eV, and any change that r²SCAN found in a larger supercell is added in each, unless the notes on HSE06 say otherwise. Unless it's noted otherwise, the r²SCAN and rev-vdW-DF2 values are VASP's, shifted by our DFT code's difference from it on single points in r²SCAN. The HSE06 value comes from the same code and supercells as its levels, with no dispersion forces. The rev-vdW-DF2 value comes from single points in VASP on r²SCAN's structures and spins, at each charge within 0.5 eV of the lowest in r²SCAN. HSE06's and rev-vdW-DF2's formation energies haven't been checked against measurements.", "r²SCAN": {"program": "VASP, shifted towards our DFT code", "charge": 1, "energy_eV": 8.49}, "HSE06": {"program": "our DFT code", "charge": 1, "energy_eV": 8.09, "by_charge_with_fermi_level_at_valence_band_top_eV": {"+3": -1.61, "+1": 3.36, "0": 9.29, "−1": 15.6, "−2": 22.91, "−3": 30.47, "−4": 38.46, "−5": 47.42}}, "rev-vdW-DF2": {"program": "VASP, shifted towards our DFT code", "charge": 1, "energy_eV": 7.67}, "agreement": {"on_the_sign": "they agree", "spread_eV": 0.82, "spread_as_percent_of_the_mean_size": 10}}, "explaining_quantities": {"about": "These are for the first supercell, and the charges that came out stable, except those whose energy is only an estimate. Each functional relaxes from the last one's structure, and stops once it's predicted to gain under 8 meV more (16 in r²SCAN, after its first step), so distances may be a few hundredths of an Å off its own minimum, or still the last one's. One k-point can split bonds that should be equal, by as much as 6% for a soft centre in a narrow gap, and so a splitting of that size doesn't show a real distortion. A guest's move off its site may be false too. Orbitals are Kohn–Sham ones at the supercell's one k-point, which misses the band edges, and count from that functional's own valence-band top with no correction for the cell's charge, so they aren't transition levels. The nearest atoms needn't all be bonded.", "host_band_edges_on_r²SCAN's_structure_with_the_mean_potentials_aligned": {"r²SCAN": {"valence_band_top_eV": 0.0, "conduction_band_bottom_eV": 8.04}, "HSE06": {"valence_band_top_eV": -1.04, "conduction_band_bottom_eV": 8.41}}, "host_static_permittivity_in_r²SCAN_principal_values": [7.2, 7.2, 7.2], "r²SCAN": {"moments_and_shares": "within VASP's atomic spheres", "nearest_atoms_of_the_replaced_atom_Å": {"F": [2.35, 2.35, 2.35, 2.35, 2.35, 2.35, 2.35, 2.35]}, "by_charge": {"+3": {"nearest_atoms_Å": {"F": [1.73, 1.73, 1.74, 1.74, 1.79, 1.79, 3.05, 3.05]}, "guest_off_its_site_Å": 0.49, "largest_move_of_a_host_atom_Å": 0.93, "the_cell's_moment_μB": 0, "highest_filled_orbital": {"eV": 0.06, "percent_on_the_guest": 0}, "lowest_empty_orbital": {"eV": 4.32, "percent_on_the_guest": 39}}, "+1": {"no_atom_moved_in_this_functional": true, "nearest_atoms_Å": {"F": [2.15, 2.15, 2.15, 2.15, 2.28, 2.28, 2.29, 2.29]}, "guest_off_its_site_Å": 0.06, "largest_move_of_a_host_atom_Å": 0.17, "the_cell's_moment_μB": 0, "highest_filled_orbital": {"eV": 0.7, "percent_on_the_guest": 23}, "lowest_empty_orbital": {"eV": 6.59, "percent_on_the_guest": 65}}, "0": {"nearest_atoms_Å": {"F": [2.12, 2.14, 2.15, 2.17, 2.67, 2.67, 2.67, 2.68]}, "guest_off_its_site_Å": 0.01, "largest_move_of_a_host_atom_Å": 0.32, "the_cell's_moment_μB": 1, "moment_on_the_guest_μB": 0.49, "highest_filled_orbital": {"eV": 4.17, "percent_on_the_guest": 69}, "lowest_empty_orbital": {"eV": 6.15, "percent_on_the_guest": 74}}, "-1": {"nearest_atoms_Å": {"F": [2.11, 2.11, 2.11, 2.12], "Ca": [3.19, 3.2, 3.22, 3.22]}, "guest_off_its_site_Å": 1.1, "largest_move_of_a_host_atom_Å": 0.25, "the_cell's_moment_μB": 0, "highest_filled_orbital": {"eV": 4.8, "percent_on_the_guest": 73}, "lowest_empty_orbital": {"eV": 7.58, "percent_on_the_guest": 58}}, "-2": {"nearest_atoms_Å": {"F": [2.13, 2.13, 3.16, 3.2, 3.23, 3.24], "Ca": [3.21, 3.22]}, "guest_off_its_site_Å": 1.0, "largest_move_of_a_host_atom_Å": 1.41, "the_cell's_moment_μB": 1, "moment_on_the_guest_μB": 0.4, "highest_filled_orbital": {"eV": 4.4, "percent_on_the_guest": 72}, "lowest_empty_orbital": {"eV": 5.51, "percent_on_the_guest": 74}}, "-3": {"nearest_atoms_Å": {"F": [2.22, 2.22, 3.37, 3.38], "Ca": [3.04, 3.05, 3.06, 3.07]}, "guest_off_its_site_Å": 1.2, "largest_move_of_a_host_atom_Å": 1.58, "the_cell's_moment_μB": 0, "highest_filled_orbital": {"eV": 4.95, "percent_on_the_guest": 75}, "lowest_empty_orbital": {"eV": 7.18, "percent_on_the_guest": 58}}, "-4": {"nearest_atoms_Å": {"Ca": [2.71, 3.16, 3.19, 3.21, 3.23], "F": [3.12, 3.13, 3.14, 3.15, 3.16, 3.18]}, "guest_off_its_site_Å": 1.29, "largest_move_of_a_host_atom_Å": 1.81, "the_cell's_moment_μB": 1, "moment_on_the_guest_μB": 0.4, "highest_filled_orbital": {"eV": 5.03, "percent_on_the_guest": 72}, "lowest_empty_orbital": {"eV": 6.07, "percent_on_the_guest": 72}}, "-5": {"nearest_atoms_Å": {"Ca": [2.89, 2.93, 3.0, 3.1], "F": [3.31, 3.33, 3.35, 3.36, 3.45, 3.48, 3.6]}, "guest_off_its_site_Å": 1.22, "largest_move_of_a_host_atom_Å": 1.68, "the_cell's_moment_μB": 0, "highest_filled_orbital": {"eV": 5.43, "percent_on_the_guest": 72}, "lowest_empty_orbital": {"eV": 8.47, "percent_on_the_guest": 5}}}}, "HSE06": {"moments_and_shares": "Hirshfeld's and Voronoi's, in our DFT code", "nearest_atoms_of_the_replaced_atom_Å": {"F": [2.35, 2.35, 2.35, 2.35, 2.35, 2.35, 2.35, 2.35]}, "by_charge": {"+3": {"nearest_atoms_Å": {"F": [1.71, 1.71, 1.72, 1.72, 1.77, 1.77, 3.09, 3.09]}, "guest_off_its_site_Å": 0.49, "largest_move_of_a_host_atom_Å": 0.96, "the_cell's_moment_μB": 0, "highest_filled_orbital": {"eV": 0.06, "percent_on_the_guest": 0}, "lowest_empty_orbital": {"eV": 6.79, "percent_on_the_guest": 32}}, "+1": {"nearest_atoms_Å": {"F": [1.96, 1.96, 1.96, 1.96, 2.56, 2.56, 2.56, 2.56]}, "guest_off_its_site_Å": 0.26, "largest_move_of_a_host_atom_Å": 0.26, "the_cell's_moment_μB": 0, "highest_filled_orbital": {"eV": 1.06, "percent_on_the_guest": 27}, "lowest_empty_orbital": {"eV": 8.5, "percent_on_the_guest": 46}}, "0": {"nearest_atoms_Å": {"F": [2.11, 2.14, 2.14, 2.16, 2.68, 2.67, 2.68, 2.69]}, "guest_off_its_site_Å": 0.01, "largest_move_of_a_host_atom_Å": 0.33, "the_cell's_moment_μB": 1, "moment_on_the_guest_μB": 0.73, "highest_filled_orbital": {"eV": 4.64, "percent_on_the_guest": 64}, "lowest_empty_orbital": {"eV": 7.54, "percent_on_the_guest": 62}}, "-1": {"nearest_atoms_Å": {"F": [2.11, 2.11, 2.11, 2.12], "Ca": [3.2, 3.21, 3.23, 3.23]}, "guest_off_its_site_Å": 1.1, "largest_move_of_a_host_atom_Å": 0.27, "the_cell's_moment_μB": 0, "highest_filled_orbital": {"eV": 5.32, "percent_on_the_guest": 67}, "lowest_empty_orbital": {"eV": 9.06, "percent_on_the_guest": 44}}, "-2": {"nearest_atoms_Å": {"F": [2.13, 2.13, 3.17, 3.19, 3.23], "Ca": [3.21, 3.22, 3.24]}, "guest_off_its_site_Å": 1.01, "largest_move_of_a_host_atom_Å": 1.39, "the_cell's_moment_μB": 1, "moment_on_the_guest_μB": 0.72, "highest_filled_orbital": {"eV": 5.02, "percent_on_the_guest": 67}, "lowest_empty_orbital": {"eV": 6.9, "percent_on_the_guest": 65}}, "-3": {"nearest_atoms_Å": {"F": [2.21, 2.22, 3.3, 3.35], "Ca": [3.04, 3.06, 3.06, 3.07]}, "guest_off_its_site_Å": 1.19, "largest_move_of_a_host_atom_Å": 1.53, "the_cell's_moment_μB": 0, "highest_filled_orbital": {"eV": 5.66, "percent_on_the_guest": 68}, "lowest_empty_orbital": {"eV": 8.78, "percent_on_the_guest": 46}}, "-4": {"nearest_atoms_Å": {"Ca": [2.72, 3.16, 3.17, 3.2, 3.21], "F": [3.12, 3.13, 3.14, 3.14, 3.14, 3.15]}, "guest_off_its_site_Å": 1.28, "largest_move_of_a_host_atom_Å": 1.77, "the_cell's_moment_μB": 1, "moment_on_the_guest_μB": 0.72, "highest_filled_orbital": {"eV": 5.67, "percent_on_the_guest": 65}, "lowest_empty_orbital": {"eV": 7.42, "percent_on_the_guest": 65}}, "-5": {"nearest_atoms_Å": {"Ca": [2.89, 2.95, 2.98, 3.11], "F": [3.3, 3.3, 3.3, 3.32, 3.42, 3.44, 3.58, 3.59]}, "guest_off_its_site_Å": 1.17, "largest_move_of_a_host_atom_Å": 1.66, "the_cell's_moment_μB": 0, "highest_filled_orbital": {"eV": 6.12, "percent_on_the_guest": 65}, "lowest_empty_orbital": {"eV": 9.87, "percent_on_the_guest": 7}}}}, "DD-RSH-CAM": {"moments_and_shares": "Hirshfeld's and Voronoi's, in our DFT code", "nearest_atoms_of_the_replaced_atom_Å": {"F": [2.35, 2.35, 2.35, 2.35, 2.35, 2.35, 2.35, 2.35]}, "by_charge": {"+3": {"nearest_atoms_Å": {"F": [1.67, 1.67, 1.68, 1.68, 1.73, 1.73, 3.14, 3.14]}, "guest_off_its_site_Å": 0.52, "largest_move_of_a_host_atom_Å": 1.02, "the_cell's_moment_μB": 0, "highest_filled_orbital": {"eV": 0.06, "percent_on_the_guest": 0}, "lowest_empty_orbital": {"eV": 12.27, "percent_on_the_guest": 27}}, "+1": {"nearest_atoms_Å": {"F": [1.87, 1.87, 1.87, 1.87, 2.72, 2.73, 2.73, 2.73]}, "guest_off_its_site_Å": 0.35, "largest_move_of_a_host_atom_Å": 0.3, "the_cell's_moment_μB": 0, "highest_filled_orbital": {"eV": 1.89, "percent_on_the_guest": 41}, "lowest_empty_orbital": {"eV": 13.03, "percent_on_the_guest": 37}}, "0": {"nearest_atoms_Å": {"F": [2.07, 2.1, 2.1, 2.13, 2.72, 2.72, 2.73, 2.73]}, "guest_off_its_site_Å": 0.01, "largest_move_of_a_host_atom_Å": 0.38, "the_cell's_moment_μB": 1, "moment_on_the_guest_μB": 0.75, "highest_filled_orbital": {"eV": 5.61, "percent_on_the_guest": 67}, "lowest_empty_orbital": {"eV": 11.52, "percent_on_the_guest": 63}}, "-1": {"nearest_atoms_Å": {"F": [2.1, 2.1, 2.1, 2.1], "Ca": [3.19, 3.2, 3.22, 3.22]}, "guest_off_its_site_Å": 1.14, "largest_move_of_a_host_atom_Å": 0.33, "the_cell's_moment_μB": 0, "highest_filled_orbital": {"eV": 6.64, "percent_on_the_guest": 69}, "lowest_empty_orbital": {"eV": 13.2, "percent_on_the_guest": 40}}, "-2": {"nearest_atoms_Å": {"F": [2.12, 2.12, 3.18, 3.19, 3.25], "Ca": [3.21, 3.22, 3.27]}, "guest_off_its_site_Å": 1.01, "largest_move_of_a_host_atom_Å": 1.35, "the_cell's_moment_μB": 1, "moment_on_the_guest_μB": 0.74, "highest_filled_orbital": {"eV": 6.53, "percent_on_the_guest": 70}, "lowest_empty_orbital": {"eV": 10.95, "percent_on_the_guest": 65}}, "-3": {"nearest_atoms_Å": {"F": [2.22, 2.22, 3.28, 3.29], "Ca": [3.06, 3.07, 3.08, 3.08]}, "guest_off_its_site_Å": 1.18, "largest_move_of_a_host_atom_Å": 1.47, "the_cell's_moment_μB": 0, "highest_filled_orbital": {"eV": 7.2, "percent_on_the_guest": 70}, "lowest_empty_orbital": {"eV": 12.84, "percent_on_the_guest": 44}}, "-4": {"nearest_atoms_Å": {"Ca": [2.77, 3.19, 3.2, 3.23, 3.24], "F": [3.14, 3.15, 3.17, 3.18, 3.18, 3.18]}, "guest_off_its_site_Å": 1.23, "largest_move_of_a_host_atom_Å": 1.74, "the_cell's_moment_μB": 1, "moment_on_the_guest_μB": 0.74, "highest_filled_orbital": {"eV": 7.32, "percent_on_the_guest": 68}, "lowest_empty_orbital": {"eV": 11.47, "percent_on_the_guest": 63}}, "-5": {"nearest_atoms_Å": {"Ca": [2.87, 2.98, 3.01, 3.14], "F": [3.3, 3.32, 3.33, 3.33, 3.42, 3.49, 3.57]}, "guest_off_its_site_Å": 1.14, "largest_move_of_a_host_atom_Å": 1.7, "the_cell's_moment_μB": 0, "highest_filled_orbital": {"eV": 7.81, "percent_on_the_guest": 67}, "lowest_empty_orbital": {"eV": 13.83, "percent_on_the_guest": 8}}}}}, "structure": {"host": {"relaxed_in": "r²SCAN", "relaxed_by": "our DFT code", "cell": {"a": 5.438}, "sites": [["Ca", "4a", 0, 0, 0], ["F", "8c", 0.25, 0.25, 0.25]], "starting_structure": "a measured one from the Crystallography Open Database"}, "defect_in_r²SCAN": {"supercell_vectors_Å": [[-2.719, 5.438, 8.157], [8.157, 5.438, 2.719], [-8.157, 5.438, -2.719]], "the_16_nearest_atoms_from_the_guest_by_charge_Å": {"+3": [["F", 0.92, 1.17, 0.89], ["F", -0.92, 1.18, -0.88], ["F", 1.18, -0.3, -1.25], ["F", -1.18, -0.3, 1.25], ["F", 0.95, -1.24, 0.88], ["F", -0.95, -1.23, -0.89], ["F", 1.5, 2.16, -1.54], ["F", -1.5, 2.16, 1.55], ["Ca", -0.03, -2.39, -2.8], ["Ca", 0.04, -2.39, 2.8], ["Ca", -2.9, -2.42, -0.03], ["Ca", 2.9, -2.42, 0.03], ["F", 1.34, -3.36, -1.31], ["F", -1.33, -3.36, 1.31], ["Ca", 2.79, 0.61, -2.73], ["Ca", -2.79, 0.61, 2.73]], "+1": [["F", 1.25, -1.21, 1.26], ["F", -1.26, -1.21, -1.26], ["F", 1.26, -1.21, -1.26], ["F", -1.26, -1.21, 1.26], ["F", 1.3, 1.35, 1.29], ["F", -1.3, 1.35, -1.3], ["F", -1.31, 1.36, 1.31], ["F", 1.3, 1.36, -1.31], ["Ca", 0.0, -2.69, 2.74], ["Ca", 0.0, -2.69, -2.74], ["Ca", 2.74, -2.69, -0.01], ["Ca", -2.74, -2.69, 0.0], ["Ca", 2.73, 0.07, 2.74], ["Ca", -2.73, 0.07, -2.74], ["Ca", 2.74, 0.07, -2.73], ["Ca", -2.74, 0.06, 2.73]], "0": [["F", 1.19, -1.18, -1.31], ["F", 1.21, -1.18, 1.32], ["F", -1.21, 1.19, -1.32], ["F", -1.22, 1.2, 1.32], ["F", -1.54, -1.55, 1.53], ["F", 1.53, 1.56, -1.53], ["F", -1.54, -1.55, -1.54], ["F", 1.53, 1.57, 1.54], ["Ca", 2.7, -2.7, 0.01], ["Ca", -2.72, 2.7, 0.01], ["Ca", -0.03, -2.72, 2.73], ["Ca", 2.72, 0.05, -2.74], ["Ca", 0.02, 2.73, -2.73], ["Ca", 2.72, 0.05, 2.74], ["Ca", -2.73, -0.04, -2.74], ["Ca", -2.74, -0.04, 2.74]], "-1": [["F", 1.48, -1.48, -0.27], ["F", 1.49, 1.48, -0.27], ["F", -1.48, -1.49, -0.26], ["F", -1.48, 1.49, -0.26], ["Ca", -2.73, 0.0, -1.64], ["Ca", 2.73, 0.0, -1.67], ["Ca", 0.01, 2.75, -1.66], ["Ca", 0.01, -2.76, -1.66], ["F", -1.52, -1.5, 2.58], ["F", -1.52, 1.5, 2.58], ["F", 1.51, -1.49, 2.6], ["F", 1.51, 1.49, 2.6], ["F", -1.39, -1.38, -2.99], ["F", -1.39, 1.39, -2.99], ["F", 1.37, -1.39, -3.01], ["F", 1.37, 1.39, -3.01]], "-2": [["F", 1.51, -1.44, -0.44], ["F", -1.54, 1.42, -0.43], ["F", 1.43, -1.45, 2.42], ["F", -1.49, 1.45, 2.43], ["Ca", 0.06, 2.7, -1.74], ["Ca", 2.7, 0.07, -1.76], ["F", -2.15, -2.13, -1.1], ["F", 1.46, 1.5, 2.47], ["Ca", -0.07, -2.73, -1.75], ["F", -1.56, -1.5, 2.44], ["Ca", -2.76, -0.07, -1.74], ["F", 2.17, 2.17, -1.14], ["F", 1.31, -1.36, -3.1], ["F", -1.4, 1.35, -3.09], ["F", 1.28, 1.33, -3.28], ["F", -1.37, -1.32, -3.27]], "-3": [["F", -1.59, 1.52, -0.29], ["F", 1.58, -1.53, -0.29], ["Ca", 2.61, 0.1, -1.56], ["Ca", 0.09, 2.63, -1.53], ["Ca", -0.09, -2.63, -1.55], ["Ca", -2.65, -0.08, -1.55], ["F", -2.28, -2.25, -1.05], ["F", 2.27, 2.27, -1.04], ["F", 1.5, -1.49, 2.67], ["F", -1.53, 1.5, 2.69], ["F", -1.58, -1.51, 2.68], ["F", 1.52, 1.56, 2.71], ["F", 1.33, -1.36, -2.99], ["F", -1.4, 1.38, -2.97], ["F", 1.3, 1.36, -3.14], ["F", -1.37, -1.33, -3.15]], "-4": [["Ca", -1.95, -0.02, -1.89], ["F", -0.71, -1.59, 2.59], ["F", -0.72, 1.58, 2.6], ["F", 2.58, -1.67, -0.67], ["F", 2.59, 1.66, -0.69], ["F", -1.56, 2.3, -1.51], ["Ca", 0.76, 2.52, -1.75], ["F", -1.56, -2.33, -1.51], ["Ca", 0.76, -2.55, -1.75], ["Ca", -1.79, 2.54, 0.79], ["Ca", -1.79, -2.57, 0.79], ["F", -0.43, 1.27, -3.4], ["F", 2.35, 1.47, 2.39], ["F", -0.43, -1.3, -3.4], ["F", 2.35, -1.5, 2.39], ["F", -3.44, 1.28, -0.34]], "-5": [["Ca", -2.41, -0.04, -1.59], ["Ca", 0.16, 2.49, -1.54], ["Ca", 0.16, -2.57, -1.53], ["Ca", 2.7, -0.04, -1.51], ["F", -2.14, 2.23, -1.19], ["F", -2.13, -2.29, -1.16], ["F", 2.38, 2.13, -1.01], ["F", 2.35, -2.2, -0.98], ["F", -1.37, 1.5, 2.8], ["F", -1.37, -1.58, 2.79], ["F", 1.75, 1.52, 2.75], ["F", 1.75, -1.6, 2.73], ["F", -1.14, 1.27, -3.2], ["F", -1.14, -1.36, -3.19], ["Ca", -2.44, 2.52, 1.05], ["F", 1.5, 1.27, -3.17]]}}}, "notes": {"on all the methods": ["Charges from +3 to −5 were calculated, in a supercell of 60 atoms whose images lie 10.2 Å apart. There, at one mean-value k-point, away from Γ, VASP relaxed 144 defect structures with PBEsol, and then, with r²SCAN, the best at each charge that the defect held. A relaxation stops, often at its first step in the second functional, once it is predicted to gain under 4 meV more in the first or 8 meV in the second (16 after its first step), and that gain is counted. One that runs out of steps may have up to 50 meV left. The size correction (after Kumagai and Oba) uses a static permittivity of 7.2. Of the structures in PBEsol, 88 began from random distortions, at charges of +3, +1, 0, −1, −2, −3, −4 and −5, and nine of these came to no usable end. Where PBEsol left other forms near the best there, the lowest few were relaxed in r²SCAN too. Last, 22 in PBEsol began from the best structure of a nearby charge. That stage found no clearly lower state that is counted. Since the first supercell's size can decide between close structures, seven more of them, at charges of −2, −3, −4 and −5, were relaxed in r²SCAN in a larger one too. No clearly lower state came of that. After all that, one more structure was supplied, since earlier runs suggested a lower state or a further stable charge. At −5 there was one that this study's own search had found and set aside, since atoms that it pushes outwards end in the far half of the first supercell. That one was relaxed in r²SCAN in the first supercell and, if it was sound there, in the larger one, which decides. At −5 it gave no clearly lower state that is counted in r²SCAN. A form that had been set aside was also relaxed in PBEsol at any nearby charges that the defect held, and was supplied there only if it then seemed likely to win.", "Only the nearest neighbours are listed, so longer bonds may be left out.", "Every value leaves out spin–orbit coupling, which in r²SCAN hardly changes the host's gap.", "The host was relaxed with its symmetry kept. On a coarser k-mesh that both codes took, VASP's gap with the supercell's PAW files differs from our DFT code's in HSE06 by −0.006 eV (−0.1%), and in DD-RSH-CAM by −0.030 eV (−0.2%).", "DD-RSH-CAM's share of exact exchange comes from the electronic permittivity in r²SCAN, and wasn't made self-consistent. Fitted to the screening in the random-phase approximation on r²SCAN's bands, its inverse range is 1.51 Å⁻¹.", "The search can still miss a lower structure. In 91 settled defects of a random sample, twelve further random starting structures at each charge that they held lowered the least energy at some Fermi level by over 0.1 eV in 11, in r²SCAN's first supercell. The median of those falls was 0.4 eV (17% of the gap), and the largest 1.9 eV. Counting unstable charges too, 27 of 424 states fell by over 0.1 eV. This record's values include no such further random structures.", "To scale any error here, 0.1 eV is 1.1% of this crystal's gap in HSE06. The tests and other runs of ours that the methods' notes cite mostly used earlier builds of the programs."], "on r²SCAN": ["In r²SCAN the two codes differ on the level (+3/+1) by 0.23 eV, or 2% of the gap.", "Aligned by the mean electrostatic potential, HSE06's valence-band top lies 1.04 eV below r²SCAN's, and its conduction-band bottom 0.37 eV above r²SCAN's, whose gap is 8.04 eV with the supercell's settings. Unless it is said below, a deep level stays put while those edges move, so its depth changes by that edge's shift.", "With r²SCAN, VASP also relaxed the states that are stable or nearly so in a larger supercell, of 117 atoms whose images lie 12.8 Å apart, and corrected them likewise. That changed their energies by +0.51 eV at +3, +0.29 eV at +2, +0.05 eV at +1, +0.02 eV at 0, 0.00 eV at −1, +0.01 eV at −2, +0.19 eV at −3, +0.06 eV at −4 and +0.34 eV at −5. The results include those changes, while the structures and the relaxation that follows a capture are the first cell's. Any other charge takes the change of the nearest one that was repeated. Counting from the valence-band top, the first cell alone gave (+3/+1) at 2.29 eV; (+1/0) at 5.84 eV; (0/−1) at 6.32 eV; (−1/−2) at 7.19 eV; (−2/−3) at 7.21 eV; (−3/−4) at 8.08 eV; (−4/−5) at 8.60 eV. A still larger cell might move (+3/+1), (−2/−3), (−3/−4) and (−4/−5) by up to as much again, either way.", "The level (+3/+1) takes more than one electron at once (negative U), and there the charge +2 lies 0.66 eV higher.", "At a charge of +3, it has 6 F at 1.73 to 1.79 Å, where Ca had 8 F at 2.35 Å (of which 2 F are now 3.05 Å away), and lies 0.5 Å off the site, and 4 F atoms have moved 0.7 to 0.9 Å off their sites. At a charge of +1, it has 8 F at 2.15 to 2.29 Å, where Ca had 8 F at 2.35 Å. At a charge of 0, with one unpaired electron and 78% of the atoms' spin on one As, it has 4 F at 2.12 to 2.17 Å, where Ca had 8 F at 2.35 Å (of which 4 F are now 2.67 Å away). At a charge of −1, it has 4 F at 2.11 Å, where Ca had 8 F at 2.35 Å (of which 4 F are now 3.35 Å away), and lies 1.1 Å off the site. At a charge of −2, with one unpaired electron and 80% of the atoms' spin on one As, it has 2 F at 2.13 Å, where Ca had 8 F at 2.35 Å (of which 6 F are now 3.16 to 3.27 Å away), and lies 1.0 Å off the site, and 2 F atoms have moved 1.3 to 1.4 Å away from the defect's site.", "At a charge of 0 the defect can capture a hole from the valence-band top, which frees 5.81 eV. The atoms then move, by 4.7 amu^½ Å in mass-weighted distance, and give 2.37 eV to phonons, so the emission peaks at 3.44 eV. Of that relaxation, 0.70 eV is the correction for the cell's size, mostly for the ions' polarisation beyond it. The motion and its forces are only those within the cell. By the forces that set off that motion, the phonons' mean energy is 35 meV, and so the Huang–Rhys factor is 67. That makes the band 0.68 eV wide at half its height in the cold, and 0.88 eV at 300 K. The two states' parabolas cross 1.2 eV up, which is the classical barrier to capture without light. Any error in HSE06's gap passes into these energies. Stiff modes rule the phonons' mean energy, so the Huang–Rhys factor is a lower bound. The hole is taken from its band's edge, though by this method it first traps itself in this crystal, by 1.76 eV, which would lower the zero-phonon line by as much. In our tests of an earlier version of this method in GaN, emission peaks were 0.15 to 0.9 eV too low, or 4 to 26% of its gap.", "At a charge of −5 at least one starting structure didn't settle, or moved atoms too far out for this cell, and is left out. At a charge of −5 the correction for the cell's size is 5.9 eV. It takes the charge as a point, and hasn't been tested here at so high a charge, so what rests on that state is less sure than usual.", "F₂ is taken as no richer than at 1000 K and 1 bar, and all else is at 0 K. With the Fermi level less than 2.89 eV above the valence-band top, or less than 1.51 eV below the conduction-band bottom, its energy is below zero, so it would form until it had pushed the Fermi level back.", "The size correction reaches 5.9 eV in the first supercell, so the energy at a charge of +3, −3, −4 and −5 is less sure. The charge −2 is stable by only 0.09 eV, which is within this method's error, so it may not be stable at all. Its structure at a charge of −3, −4 and −5 isn't described here, and may differ by bonds that are broken or made. HSE06 often makes so wide a gap too narrow, by a few tenths of an eV or, in the widest, by over 2 eV, so levels may lie further from one edge or both than is given, and one just inside the true gap may be missed. The edges' error also passes into the formation energies of charged states, and of those with a shallow or localised carrier.", "The chemical potentials rest on energies at 0 K in r²SCAN, by our DFT code, of the elements, the host and any competing phases, each relaxed within its symmetry and searched for lower magnetic states in small cells. Those phases were picked from lists of known and predicted crystals by earlier calculations and learned potentials' estimates, so one may have been missed. Unmeasured cells that seem to be only the host with a little of the guest weren't counted.", "The potentials depend on a compound that is made of molecules, and is counted as a solid at 0 K. If it's a gas in a real growth, the defect's cost could differ by an eV or more."], "on HSE06": ["Our DFT code then relaxed the perfect cell and eleven of the defect's structures in HSE06, on the same lattice. The perfect cell's atoms hardly moved. The valence-band top is the perfect cell's highest level, moved by HSE06's step from its k-point to the true top, and the gap of 9.4 eV is HSE06's by our DFT code.", "At each structure's end our DFT code searched for a lower electronic state, with the net spin free. The atoms were held in that search, so it can miss a state that is lower only once they have moved. For the states that count it found none more than 0.03 eV lower.", "At a charge of +1 the defect was also relaxed from the structure and spin that it has in DD-RSH-CAM, which gave the state that counts, whose gain on relaxing is from there. Last, this hybrid relaxed the defect straight from each supplied structure. At −5 that gave no clearly lower state that is counted.", "With r²SCAN, VASP also relaxed the states that are stable or nearly so in a larger supercell, of 117 atoms whose images lie 12.8 Å apart, and corrected them likewise. That changed their energies by +0.51 eV at +3, +0.29 eV at +2, +0.05 eV at +1, +0.02 eV at 0, 0.00 eV at −1, +0.01 eV at −2, +0.19 eV at −3, +0.06 eV at −4 and +0.34 eV at −5. HSE06 wasn't run in that cell, and its energies at those charges are given the same changes. A still larger cell might move a level by up to as much again, either way. Any other charge takes the change of the nearest one that was repeated.", "As the Fermi level rises through the gap, the defect's charge goes from +3 to +1, then 0, then −1, then −2, then −3, then −4, then −5. (+3/+1) lies 2.49 eV above the valence-band top and 6.95 eV below the conduction-band bottom. It takes more than one electron at once (negative U), and there the charge +2 lies 0.94 eV higher. (+1/0) lies 5.92 eV above the valence-band top and 3.52 eV below the conduction-band bottom. (0/−1) lies 6.31 eV above the valence-band top and 3.14 eV below the conduction-band bottom. (−1/−2) lies 7.32 eV above the valence-band top and 2.13 eV below the conduction-band bottom. (−2/−3) lies 7.56 eV above the valence-band top and 1.89 eV below the conduction-band bottom. (−3/−4) lies 7.99 eV above the valence-band top and 1.45 eV below the conduction-band bottom. (−4/−5) lies 8.96 eV above the valence-band top and 0.48 eV below the conduction-band bottom.", "Counting from the valence-band top, the study from r²SCAN's energies, in the same gap, has (+3/+1) at 2.06 eV; (+1/0) at 5.81 eV; (0/−1) at 6.30 eV; (−1/−2) at 7.20 eV; (−2/−3) at 7.39 eV; (−3/−4) at 7.95 eV; (−4/−5) at 8.89 eV.", "At a charge of +3, it has 6 F at 1.71 to 1.77 Å, where Ca had 8 F at 2.35 Å (of which 2 F are now 3.09 Å away), and lies 0.5 Å off the site, and 4 F atoms have moved 0.7 to 1.0 Å off their sites. At a charge of +1, it has 4 F at 1.96 Å, where Ca had 8 F at 2.35 Å (of which 4 F are now 2.56 Å away), and lies 0.3 Å off the site. At a charge of 0, with one unpaired electron and 73% of the atoms' spin on one As, it has 4 F at 2.11 to 2.16 Å, where Ca had 8 F at 2.35 Å (of which 4 F are now 2.68 Å away). At a charge of −1, it has 4 F at 2.11 Å, where Ca had 8 F at 2.35 Å (of which 4 F are now 3.37 Å away), and lies 1.1 Å off the site. At a charge of −2, with one unpaired electron and 72% of the atoms' spin on one As, it has 2 F at 2.13 Å, where Ca had 8 F at 2.35 Å (of which 6 F are now 3.17 to 3.27 Å away), and lies 1.0 Å off the site, and 2 F atoms have moved 1.3 to 1.4 Å away from the defect's site.", "The defect's own relaxation in HSE06 gained 0.08 eV at +3, 0.04 eV at +2, 0.14 eV at +1, 0.01 eV at 0, 0.02 eV at −1, 0.03 eV at −2, 0.03 eV at −3, 0.02 eV at −4 and 0.05 eV at −5.", "At a charge of 0 the defect can capture a hole from the valence-band top, which frees 5.92 eV. The atoms then move, by 5.7 amu^½ Å in mass-weighted distance, and give 2.59 eV to phonons, so the emission peaks at 3.34 eV. Of that relaxation, 0.72 eV is the correction for the cell's size, mostly for the ions' polarisation beyond it. The motion and its forces are only those within the cell. By the forces that set off that motion, the phonons' mean energy is 36 meV, and so the Huang–Rhys factor is 73. That makes the band 0.71 eV wide at half its height in the cold, and 0.92 eV at 300 K. The two states' parabolas cross 1.1 eV up, which is the classical barrier to capture without light. Any error in HSE06's gap passes into these energies. Stiff modes rule the phonons' mean energy, so the Huang–Rhys factor is a lower bound. This hybrid's light, as it's calculated here, wasn't checked against measurement.", "At a charge of −5 at least one starting structure didn't settle, or moved atoms too far out for this cell, and is left out. At a charge of −5 the correction for the cell's size is 6.5 eV. It takes the charge as a point, and hasn't been tested here at so high a charge, so what rests on that state is less sure than usual.", "The charge −2 is stable by only 0.12 eV, which is within this method's error, so it may not be stable at all. HSE06 often makes so wide a gap too narrow, by a few tenths of an eV or, in the widest, by over 2 eV, so levels may lie further from one edge or both than is given, and one just inside the true gap may be missed."], "on DD-RSH-CAM": ["Our DFT code then relaxed the perfect cell and eleven of the defect's structures in DD-RSH-CAM, on the same lattice. The perfect cell's atoms hardly moved. The valence-band top is the perfect cell's highest level, moved by DD-RSH-CAM's step from its k-point to the true top, and the gap of 13.3 eV is DD-RSH-CAM's by our DFT code. DD-RSH-CAM's share of exact exchange falls from 100% at short range to 46% at long range, which is the inverse of the crystal's electronic permittivity, and is half way between at 0.3 Å.", "At each structure's end our DFT code searched for a lower electronic state, with the net spin free. The atoms were held in that search, so it can miss a state that is lower only once they have moved. For the states that count it found none more than 0.03 eV lower.", "At a charge of +1 the defect was also relaxed from the structure and spin that it has in HSE06, which gave no clearly lower state that it holds tightly. Last, this hybrid relaxed the defect straight from each supplied structure. At −5 that gave the state that counts, whose gain on relaxing is from there.", "With r²SCAN, VASP also relaxed the states that are stable or nearly so in a larger supercell, of 117 atoms whose images lie 12.8 Å apart, and corrected them likewise. That changed their energies by +0.51 eV at +3, +0.29 eV at +2, +0.05 eV at +1, +0.02 eV at 0, 0.00 eV at −1, +0.01 eV at −2, +0.19 eV at −3, +0.06 eV at −4 and +0.34 eV at −5. DD-RSH-CAM wasn't run in that cell, and its energies at those charges are given the same changes. A still larger cell might move a level by up to as much again, either way. Any other charge takes the change of the nearest one that was repeated. But the hybrid's state takes +0.55 eV at −5 instead, which is r²SCAN's change for another of its structures or spins.", "As the Fermi level rises through the gap, the defect's charge goes from +3 to +1, then 0, then −1, then −2, then −3, then −4, then −5. (+3/+1) lies 5.82 eV above the valence-band top and 7.52 eV below the conduction-band bottom. It takes more than one electron at once (negative U), and there the charge +2 lies 1.31 eV higher. (+1/0) lies 8.78 eV above the valence-band top and 4.56 eV below the conduction-band bottom. (0/−1) lies 8.88 eV above the valence-band top and 4.47 eV below the conduction-band bottom. (−1/−2) lies 9.94 eV above the valence-band top and 3.40 eV below the conduction-band bottom. (−2/−3) lies 10.34 eV above the valence-band top and 3.01 eV below the conduction-band bottom. (−3/−4) lies 10.74 eV above the valence-band top and 2.60 eV below the conduction-band bottom. (−4/−5) lies 11.76 eV above the valence-band top and 1.59 eV below the conduction-band bottom.", "Counting from the valence-band top, the study from r²SCAN's energies, in HSE06's gap of 9.4 eV, has (+3/+1) at 2.06 eV; (+1/0) at 5.81 eV; (0/−1) at 6.30 eV; (−1/−2) at 7.20 eV; (−2/−3) at 7.39 eV; (−3/−4) at 7.95 eV; (−4/−5) at 8.89 eV. That puts (+3/+1) 7.38 eV, (+1/0) 3.63 eV, (0/−1) 3.14 eV, (−1/−2) 2.24 eV, (−2/−3) 2.05 eV, (−3/−4) 1.49 eV and (−4/−5) 0.56 eV below HSE06's conduction-band bottom.", "At a charge of +3, it has 6 F at 1.67 to 1.73 Å, where Ca had 8 F at 2.35 Å (of which 2 F are now 3.14 Å away), and lies 0.5 Å off the site, and 4 F atoms have moved 0.8 to 1.0 Å off their sites. At a charge of +1, it has 4 F at 1.87 Å, where Ca had 8 F at 2.35 Å (of which 4 F are now 2.73 Å away), and lies 0.4 Å off the site. At a charge of 0, with one unpaired electron and 75% of the atoms' spin on one As, it has 4 F at 2.07 to 2.13 Å, where Ca had 8 F at 2.35 Å (of which 4 F are now 2.72 Å away). At a charge of −1, it has 4 F at 2.10 Å, where Ca had 8 F at 2.35 Å (of which 4 F are now 3.46 Å away), and lies 1.1 Å off the site. At a charge of −2, with one unpaired electron and 74% of the atoms' spin on one As, it has 2 F at 2.12 Å, where Ca had 8 F at 2.35 Å (of which 6 F are now 3.18 to 3.35 Å away), and lies 1.0 Å off the site, and 2 F atoms have moved 1.2 to 1.3 Å away from the defect's site.", "The defect's own relaxation in DD-RSH-CAM gained 0.44 eV at +3, 0.35 eV at +2, 0.60 eV at +1, 0.05 eV at 0, 0.05 eV at −1, 0.08 eV at −2, 0.08 eV at −3, 0.07 eV at −4 and 0.04 eV at −5.", "At a charge of 0 the defect can capture a hole from the valence-band top, which frees 8.78 eV. The atoms then move, by 6.7 amu^½ Å in mass-weighted distance, and give 3.23 eV to phonons, so the emission peaks at 5.55 eV. Of that relaxation, 0.76 eV is the correction for the cell's size, mostly for the ions' polarisation beyond it. The motion and its forces are only those within the cell. By the forces that set off that motion, the phonons' mean energy is 33 meV, and so the Huang–Rhys factor is 97. That makes the band 0.77 eV wide at half its height in the cold, and 1.03 eV at 300 K. The two states' parabolas cross 2.4 eV up, which is the classical barrier to capture without light. Any error in DD-RSH-CAM's gap passes into these energies. Stiff modes rule the phonons' mean energy, so the Huang–Rhys factor is a lower bound. This hybrid's light, as it's calculated here, wasn't checked against measurement.", "At a charge of −5 at least one starting structure didn't settle, or moved atoms too far out for this cell, and is left out. At a charge of −5 the correction for the cell's size is 6.4 eV. It takes the charge as a point, and hasn't been tested here at so high a charge, so what rests on that state is less sure than usual.", "The charge 0 is stable by only 0.05 eV, which is within this method's error, so it may not be stable at all. In our tests on seven alkali halides, DD-RSH-CAM's gap was within 0.45 eV of the measured one in five, and 0.8 and 1.3 eV too wide in the two fluorides. So this gap may be too wide, and levels may lie nearer one edge or both than is given."]}, "run_times": ["HSE06 single point, with a search for lower states, in our DFT code, 2 runs (60 atoms): 106 to 194 s each on 8 vCPUs (AMD EPYC, Intel Xeon).", "HSE06 relaxation, with a search for lower states, in our DFT code, 13 runs (60 atoms): 82 to 1,754 s each on 8 vCPUs (AMD EPYC, Intel Xeon).", "HSE06 band edges of the host in our DFT code (3 atoms): 7 s on 16 vCPUs (AMD EPYC).", "DD-RSH-CAM single point, with a search for lower states, in our DFT code, 2 runs (60 atoms): 187 to 270 s each on 8 vCPUs (AMD EPYC, Intel Xeon).", "DD-RSH-CAM relaxation, with a search for lower states, in our DFT code, 13 runs (60 atoms): 139 to 2,807 s each on 8 vCPUs (AMD EPYC, Intel Xeon).", "DD-RSH-CAM band edges of the host in our DFT code (3 atoms): 8 s on 16 vCPUs (AMD EPYC).", "HSE06 single point of a reference in our DFT code, 2 runs (1 to 2 atoms): 13 to 57 s each on 8 vCPUs (AMD EPYC).", "r²SCAN single point, with a search for lower states, in our DFT code, 9 runs (60 atoms): 30 to 86 s each on 8 vCPUs (AMD EPYC, Intel Xeon).", "r²SCAN single point of a reference in our DFT code, 2 runs (1 to 2 atoms): 3 to 6 s each on 8 vCPUs (AMD EPYC).", "G₀W₀ of the host in our DFT code (3 atoms): 6 s on 16 vCPUs (AMD EPYC).", "G₀W₀ of a doped supercell in our DFT code, 5 runs (60 atoms): 66 to 294 s each on 16 vCPUs (Intel Xeon)."]}